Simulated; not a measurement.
{"formula": "PrRh3C", "space_group": "Pm-3m", "property": "surface energy and work function", "of": {"face": "(1 1 1)", "terminations": ["C, with PrRh3 at 1.22 Å beneath it as cut", "PrRh3, with C at 1.22 Å beneath it as cut"]}, "method": {"name": "r²SCAN on a slab", "program": "our DFT code", "known_error": "In our r²SCAN tests, work functions were 0.2 eV too low on average and up to 0.7 (37 faces of 16 crystals), and five elements' mean surface energies within 21% of measurement; compounds' are untested."}, "notes": ["The surface stress is rough: in our test on one face of a metal, it went from 0.8 to 1.9 N/m with the mesh and the thickness.", "The cut breaks 19.5 Pr–Rh (2.98 Å), 19.5 Rh–Rh (2.98 Å) and 9.7 Rh–C (2.11 Å) bonds per nm², for the two new faces together.", "The slab's two sides differ, so its energy and stress are their means, and any pair of numbers is in the order of the terminations.", "The slab is bare and stoichiometric. A learned potential (PET-OMat) chose its cut and starting positions, from which r²SCAN relaxed it, with its middle held. A reconstruction may have been missed, and no other thickness was tried.", "The remaining notes are on the crystal's structure and ground state.", "Pr is calculated as trivalent, with its 4f electrons held in the core, so their moment and levels are left out. Its PAW file is pslibrary's, regenerated with an added f projector that was set by agreement with VASP."], "values": {"mean_surface_energy_J_per_m2": 1.61, "work_function_eV": [3.83, 3.89], "mean_tensile_surface_stress_averaged_over_directions_N_per_m": 2.3, "outer_atoms_move_out_from_slab_middle_A": [{"C": -0.39}, {"Pr": 0.23, "Rh": -0.15}]}, "structure": {"cell": {"a": 4.219}, "sites": [["Pr", "1a", 0, 0, 0], ["Rh", "3c", 0, 0.5, 0.5], ["C", "1b", 0.5, 0.5, 0.5]], "relaxed_in": "r²SCAN", "starting_structure": "a calculated one from the Materials Project", "slab": {"atoms": 30, "thickness_A": 14.6, "surface_cell": {"a": 5.97, "b": 5.97, "gamma": 60.0}}}, "ground_state": {"method": "r²SCAN", "program": "our DFT code", "energy_above_hull_meV_per_atom": 12, "magnetic_order_without_4f_moments": "none"}, "notes_on_the_results": {"notes": ["Another cut of this face gives 1.5 J/m²."]}, "run_times": {"this_property": ["The learned potential PET-OMat, first guess at the structure, which DFT may not use (5 atoms): 9 s on 4 vCPUs (AMD EPYC).", "The learned potential PET-OMat, screening and relaxations of candidate slabs, 3 runs (at most 112 atoms): from 44 s (1 face) to 2.5 min (7 faces) on 16 vCPUs (AMD EPYC), summing to 4.0 min.", "Our DFT code, r²SCAN relaxation in a fixed cell, 4 runs (cell with vacuum): from 18 s (20 atoms, 81 k-points, 5 steps) to 3.7 min (60 atoms, 28 k-points, 15 steps) on 16 vCPUs, summing to 5.2 min.", "Our DFT code, r²SCAN single point, 6 runs: from 18 s (20 atoms, 169 k-points, cell with vacuum) to 2.0 min (50 atoms, 70 k-points, cell with vacuum) on 16 vCPUs, summing to 5.3 min.", "Our DFT code, r²SCAN single point, 2 runs (5 atoms): 8 s (2,704 k-points) and 18 s (2,700 k-points) on 4 vCPUs (AMD EPYC).", "Together these used 3.9 vCPU-hours.", "These runs were for 4 cuts of its faces together."]}}